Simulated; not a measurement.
{"formula": "FeNiCu2", "space_group": "P4mm", "property": "magnetic ground state among collinear orders", "method": {"name": "r²SCAN", "program": "dft", "known_error": "On metals of V to Ni other than oxides and halides in our tests, it told rightly whether a magnet has a net moment or is an antiferromagnet in 82 of 96, made strong magnets' net moments 14% too large on average, and gave moments to 13 of 22 that have no magnetic order. Its competing phases and elements may have used any of our builds. Put on one zero, their energies agreed within 0.13 meV per atom in nine of ten, but about one magnetic run in fifty ended in another state."}, "notes": ["The moments are spins alone, and a site's is that within a sphere whose radius is about 0.4 of its atom's shortest bond.", "A label such as Cu2 counts that element's sites, in the structure's order.", "Moments that are too large can reverse the polarisation's sign, as they do in iron.", "r²SCAN puts the magnetic metals Cr, Fe and Co too low in energy beside many of their compounds, so one that has been made can seem unstable, most of all where that element is among its competing phases.", "In our tests r²SCAN made most magnetic metals' net moments too large, a few by over half. A weak moment can be several times too large, and even a large one may not be real."], "caution": "Some of these results are doubtful; see the notes after them.", "values": {"magnetic_order": "ferromagnetic", "kind_of_order_is_decided_in_this_method": true, "net_moment_μB_per_formula_unit": 3.5, "magnetisation_T": 0.9, "site_moments_μB": {"Fe": 2.96, "Ni": 0.66, "Cu2": 0.05}, "spin_polarisation_at_fermi_level_percent": -47, "list_of_orders": [{"order": "parallel spins", "energy_meV_per_magnetic_atom": 0}, {"order": "spins opposed in none of the Fe–Fe pairs at 2.53 Å, none at 3.57 Å and half at 7.12 Å", "energy_meV_per_magnetic_atom": 9.2}, {"order": "spins opposed in none of the Fe–Fe pairs at 2.53 Å, none at 3.57 Å and all at 7.12 Å", "energy_meV_per_magnetic_atom": 17.3}, {"order": "spins opposed in 1/4 of the Fe–Fe pairs at 2.53 Å, half at 3.57 Å and all at 7.12 Å", "energy_meV_per_magnetic_atom": 80}, {"order": "spins opposed in all of the Fe–Fe pairs at 2.53 Å, none at 3.57 Å and all at 7.12 Å", "energy_meV_per_magnetic_atom": 181}]}, "structure": {"cell": {"a": 2.525, "c": 7.123}, "sites": [["Fe", "1a", 0, 0, 0], ["Ni", "1b", 0.5, 0.5, 0.2412], ["Cu", "1a", 0, 0, 0.4868], ["Cu", "1b", 0.5, 0.5, 0.7378]], "relaxed_in": "r²SCAN", "starting_structure": "a calculated one from the Alexandria database"}, "ground_state": {"method": "r²SCAN", "program": "dft", "energy_above_hull_meV_per_atom": 79}, "notes_on_the_results": {"notes": ["By their coarse meshes of k-points, the list's energies can be several meV off.", "The polarisation is averaged over about 0.1 eV, and is negative since it favours the minority spin.", "This is the lowest state found from 12 collinear starts. The list's distances and energies, per Fe or Ni atom, are from rougher runs with fewer k-points, on the structure relaxed from parallel spins. With the two compared states relaxed and with the full k-points, the best other state of short period (spins opposed in none of the pairs at 2.53 Å, none at 3.57 Å and all at 7.12 Å) lies 11.8 meV per Fe or Ni atom higher. An order that turns over less often, as with two layers up and two down, or unevenly, as with one spin in four, lies closer to parallel spins, at +4.8 meV per Fe or Ni atom with the full k-points, but isn't counted as the best other state. The list leaves out further states, from +111 up."]}}